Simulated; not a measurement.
{"formula": "LiTe2F9", "space_group": "P-1", "property": "relaxed structure and formation energy", "method": {"name": "r²SCAN", "program": "our DFT code", "known_error": "On layered and molecular crystals in our tests, it missed measured formation enthalpies by 0.09 eV per atom on average, and without dispersion forces made volumes 4% too large. Its competing phases and elements may have used any of our builds. Put on one zero, their energies agreed within 0.13 meV per atom in nine of ten, but about one magnetic run in fifty ended in another state."}, "notes": ["The values with spin–orbit coupling rest on a further run, with no atom moved. All the others leave it out. In our tests on six compounds, our DFT code and VASP differed by 0.01 eV per atom on average in the coupling's effect on the formation energy.", "The hull is built from a list of measured and predicted phases of these elements, in the same method. Most of those were relaxed by a learned potential and then loosely by DFT, which in a few left the potential's cell as it was.", "A label such as Te1 counts that element's sites, in the structure's order.", "The formation energy is relative to bcc Li, trigonal Te and F₂ molecules.", "The gap of a halide in r²SCAN is typically 25 to 35% too narrow, by our tests."], "structure": {"cell": {"a": 4.561, "b": 9.295, "c": 9.098, "alpha": 115.96, "beta": 100.96, "gamma": 97.43}, "sites": [["Li", "2i", 0.0228, 0.4089, 0.1028], ["Te", "2i", 0.3053, 0.2198, 0.7221], ["Te", "2i", 0.4209, 0.7416, 0.6905], ["F", "2i", 0.1298, 0.8825, 0.3913], ["F", "2i", 0.181, 0.2558, 0.9198], ["F", "2i", 0.1689, 0.4095, 0.7395], ["F", "2i", 0.2257, 0.11, 0.1488], ["F", "2i", 0.3078, 0.6005, 0.1067], ["F", "2i", 0.3203, 0.4153, 0.2995], ["F", "2i", 0.2956, 0.7486, 0.8866], ["F", "2i", 0.3341, 0.2315, 0.4706], ["F", "2i", 0.3015, 0.951, 0.7345]], "relaxed_in": "r²SCAN", "before_relaxation": {"source": "a guess, made by putting other elements into another crystal's structure, and relaxing or resizing it with learned potentials", "space_group": "P-1", "cell": {"a": 4.617, "b": 9.041, "c": 9.321, "alpha": 116.02, "beta": 99.06, "gamma": 99.47}, "sites": [["Li", "2i", 0.0015, 0.3915, 0.0846], ["Te", "2i", 0.3132, 0.2214, 0.7205], ["Te", "2i", 0.4467, 0.7438, 0.6984], ["F", "2i", 0.1222, 0.8798, 0.382], ["F", "2i", 0.1959, 0.247, 0.9148], ["F", "2i", 0.2014, 0.4275, 0.7592], ["F", "2i", 0.2064, 0.0885, 0.1516], ["F", "2i", 0.2879, 0.6062, 0.1077], ["F", "2i", 0.2902, 0.405, 0.28], ["F", "2i", 0.3158, 0.7726, 0.8982], ["F", "2i", 0.3221, 0.2459, 0.4689], ["F", "2i", 0.3255, 0.955, 0.7164]]}}, "values": {"formation_energy_eV_per_atom": -2.392, "energy_above_hull_meV_per_atom": 10, "cohesive_energy_eV_per_atom": 3.56, "band_gap_eV": 5.01, "gap_is_direct": true, "least_direct_gap_eV": 5.01, "density_g_per_cm3": 4.35, "volume_Å3_per_atom": 13.77, "magnetic_order": "none", "formation_energy_with_spin_orbit_eV_per_atom": -2.38, "band_gap_with_spin_orbit_eV": 4.92, "least_direct_gap_with_spin_orbit_eV": 4.92, "dimensions_of_bonding": 2, "is_polar": false, "nearest_neighbours_Å": {"Te–F": 1.84, "Li–F": 1.97}, "neighbours": {"Li": "6 F at 1.97 to 2.15 Å [LiF₆ octahedron, angles 84 to 101°]", "Te1": "5 F (4 at 1.89 to 2.06 and 1 at 2.37 Å)", "Te2": "5 F at 1.84 to 2.08 Å", "F1, F4 and F9": "1 Te at 1.84 to 1.98 Å", "F2, F3, F6 and F7": "1 Te at 1.89 to 2.01 Å and 1 Li at 1.97 to 2.10 Å", "F5": "2 Li at 2.05 and 2.15 Å and 1 Te at 2.06 Å", "F8": "2 Te at 2.08 and 2.37 Å (152° apart)"}, "shortest_distances_of_other_pairs_Å": {"Li–Li": 3.02}, "lowest_mixture_of_other_formulas": [{"formula": "LiTeF5", "space_group": "Pnma", "share_of_atoms": 0.583, "formation_energy_eV_per_atom": -2.524, "structure_is_by_analogy": true}, {"formula": "TeF4", "space_group": "P2_12_12_1", "share_of_atoms": 0.417, "formation_energy_eV_per_atom": -2.231, "structure_is_from": "the Materials Project"}], "energy_above_that_mixture_meV_per_atom": 10}, "notes_on_the_results": {"notes": ["DFT reaches this structure both by itself and after a learned potential has taken the relaxation's first steps. No distortion of lower symmetry was looked for, except any that an order of spins or orbitals brings, so the crystal may be unstable against one.", "Through its 6 F, Li shares an edge with 1 Li, and corners with 6 Te. Through its 5 F, Te1 shares corners with 4 Li and 1 Te (Te–F–Te 152°). Through its 5 F, Te2 shares corners with 2 Li and 1 Te (Te–F–Te 152°).", "The strongest bonds, judged by their lengths, form layers, and the shortest contact between those is Te–F at 2.55 Å.", "Another structure of this formula, one built by analogy with a form of KTe₂F₉, in space group P-1 too, lies 2 meV per atom below the crystal, which counts as a tie, and its volume is about 9% larger.", "No moments survive from a start with parallel spins.", "The band gap is direct, at a point near k = (0.43, 0.17, −0.04). The valence bands are as high at a point near k = (0.47, 0.33, −0.33), to within 0.01 eV. Here k is in the reciprocal axes of the conventional cell."]}, "run_times": {"relaxation_and_ground_state": ["The learned potential PET-MAD, first guess at the structure, which DFT may not use (24 atoms): 16 s on 4 vCPUs (AMD EPYC).", "Our DFT code, r²SCAN single point, 2 runs (24 atoms, 45 k-points, spin-polarised): 14 to 27 s each on 16 vCPUs (Intel Xeon).", "Our DFT code, r²SCAN single point (24 atoms, 24 k-points): 16 s on 4 vCPUs (Intel Xeon).", "Our DFT code, r²SCAN relaxation, 4 runs (24 atoms): from 11 s (24 k-points, 9 steps) to 31 s (45 k-points, 12 steps) on 16 vCPUs (Intel Xeon), summing to 93 s.", "Our DFT code, r²SCAN single point with band energies, 3 runs (24 atoms, 45 k-points): from 14 s (bands at 89 k-points) to 25 s (bands at 146 k-points) on 16 vCPUs, summing to 53 s.", "Our DFT code, r²SCAN+SOC single point with band energies (24 atoms, 24 k-points, bands at 17 k-points): 16 s on 16 vCPUs (Intel Xeon).", "Together these used 56 vCPU-minutes."]}}